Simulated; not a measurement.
{"formula": "Ag3Au8Al2", "space_group": "P2/m", "property": "relaxed structure and formation energy", "method": {"name": "r²SCAN", "program": "dft", "known_error": "On alloys and other crystals with few anions or none in our tests, it missed measured formation enthalpies by 0.05 eV per atom and volumes by 1.5% on average. Its competing phases and elements may have used any of our builds. Put on one zero, their energies agreed within 0.13 meV per atom in nine of ten, but about one magnetic run in fifty ended in another state."}, "notes": ["The values with spin–orbit coupling rest on a further run, with no atom moved. All the others leave it out.", "The hull is built from a list of measured and predicted phases of these elements, in the same method. Most of those were relaxed by a learned potential and then loosely by DFT, which in a few left the potential's cell as it was.", "In our tests the cohesive energies of 22 transition metals missed by 0.4 eV per atom on average, and a compound carries its elements' errors in proportion.", "The states at the Fermi level are averaged over about 0.1 eV.", "A label such as Ag1 counts that element's sites, in the structure's order.", "The formation energy is relative to fcc Ag, fcc Au and fcc Al.", "Our list of phases has no other structure of this formula, so none was compared."], "values": {"formation_energy_eV_per_atom": -0.147, "energy_above_hull_meV_per_atom": 43, "cohesive_energy_eV_per_atom": 3.47, "band_gap_eV": 0.0, "states_at_fermi_level_per_eV_per_atom": 0.3, "unenhanced_sommerfeld_coefficient_mJ_per_K2_per_mol_of_atoms": 0.7, "density_g_per_cm3": 13.53, "volume_Å3_per_atom": 18.44, "magnetic_order": "none", "formation_energy_with_spin_orbit_eV_per_atom": -0.153, "band_gap_with_spin_orbit_eV": 0.0, "states_at_fermi_level_with_spin_orbit_per_eV_per_atom": 0.29, "dimensions_of_bonding": 3, "is_polar": false, "nearest_neighbours_Å": {"Au–Al": 2.58, "Ag–Au": 2.81}, "neighbours": {"Ag1": "8 Au (4 at 2.81 and 4 at 2.95 Å) and 4 Ag at 3.07 Å [cuboctahedron]", "Ag2": "8 Au at 2.89 to 3.03 Å and 3 Ag (2 at 3.07 and 1 at 3.09 Å)", "Au1 and Au2": "2 Al at 2.58 to 2.65 Å, 4 Au at 2.79 to 2.92 Å and 3 Ag at 2.81 to 2.90 Å", "Au3": "2 Al at 2.61 Å (109° apart), 5 Au (4 at 2.92 and 1 at 3.01 Å) and 4 Ag (2 at 2.95, 1 at 3.01 and 1 at 3.03 Å)", "Au4": "2 Al at 2.59 Å, 5 Au (4 at 2.79 and 1 at 3.01 Å) and 2 Ag at 2.89 and 2.91 Å", "Al": "8 Au at 2.58 to 2.65 Å [distorted cube]"}, "shortest_distances_of_other_pairs_Å": {"Ag–Al": 3.57, "Al–Al": 3.77}, "lowest_mixture_of_other_formulas": [{"formula": "AgAu", "space_group": "P4/mmm", "share_of_atoms": 0.462, "formation_energy_eV_per_atom": -0.079, "structure_is_by_analogy": true}, {"formula": "Au8Al3", "space_group": "R-3c", "share_of_atoms": 0.462, "formation_energy_eV_per_atom": -0.274, "structure_is_from": "the Materials Project"}, {"formula": "Au7Al4", "space_group": "P2_1/m", "share_of_atoms": 0.077, "formation_energy_eV_per_atom": -0.349, "structure_is_from": "our own calculations"}], "energy_above_that_mixture_meV_per_atom": 43}, "structure": {"cell": {"a": 7.524, "b": 4.239, "c": 8.397, "beta": 116.45}, "sites": [["Ag", "1a", 0, 0, 0], ["Ag", "2n", 0.2943, 0.5, 0.9995], ["Au", "2m", 0.1355, 0, 0.7382], ["Au", "2m", 0.3978, 0, 0.2599], ["Au", "2n", 0.137, 0.5, 0.2729], ["Au", "2n", 0.3369, 0.5, 0.6739], ["Al", "2m", 0.2388, 0, 0.4755]], "relaxed_in": "r²SCAN", "before_relaxation": {"source": "a calculated one from the Alexandria database", "space_group": "P2/m", "cell": {"a": 7.367, "b": 4.44, "c": 8.312, "beta": 115.89}, "sites": [["Ag", "1a", 0, 0, 0], ["Ag", "2n", 0.2968, 0.5, 0.9966], ["Au", "2m", 0.1531, 0, 0.7449], ["Au", "2m", 0.4107, 0, 0.2457], ["Au", "2n", 0.1355, 0.5, 0.2671], ["Au", "2n", 0.3252, 0.5, 0.6516], ["Al", "2m", 0.2361, 0, 0.4587]]}}, "notes_on_the_results": {"notes": ["DFT reaches this structure both by itself and after a learned potential has taken the relaxation's first steps. No distortion of lower symmetry was looked for, except any that an order of spins or orbitals brings, so the crystal may be unstable against one.", "The crystal's structure is within 0.1 Å of space group Cmmm.", "No lower state came from starting with parallel spins."]}, "run_times": {"relaxation_and_ground_state": ["The learned potential PET-MAD, first guess at the structure, which DFT may not use (13 atoms): 17 s on 4 vCPUs (AMD EPYC).", "r²SCAN single point, 4 runs (13 atoms): from 34 s (144 k-points, light settings) to 41 s (48 k-points, spin-polarised) on 4 vCPUs (Intel Xeon), summing to 2.4 min.", "r²SCAN single point, 4 runs (13 atoms, 144 k-points, spin-polarised, light settings): 6 to 18 s each on 16 vCPUs, summing to 37 s.", "r²SCAN relaxation, 5 runs (13 atoms): from 10 s (60 k-points, 9 steps) to 24 s (360 k-points, 6 steps) on 16 vCPUs (AMD EPYC), summing to 87 s.", "r²SCAN single point with band energies (13 atoms, 200 k-points, bands at 288 k-points): 16 s on 16 vCPUs (AMD EPYC).", "r²SCAN single point with density of states (13 atoms, 96 k-points, 768-point k-mesh for the density of states): 28 s on 16 vCPUs (AMD EPYC).", "r²SCAN+SOC single point with density of states (13 atoms, 96 k-points, 768-point k-mesh for the density of states): 43 s on 16 vCPUs (AMD EPYC).", "Together these used 67 vCPU-minutes."]}}